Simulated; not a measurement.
{"material": "amorphous SiO₂/largely crystalline HfO₂ with an oxide layer of 75% Ta and 25% V", "family": "dipole layers between amorphous silica and largely crystalline hafnia", "design": {"dopant": "Ta", "codopant": "V", "share": 25}, "added_cations_1e14_per_cm2": {"Ta": 5.44, "V": 1.81}, "method": "Learned potentials made this structure. NEP89 quenched the two films, and PET-MAD relaxed them, and then, with every mass set to 25 u, melted the middle of the stack at 5000 K, held it at 3200 K for 4.5 ps, cooled it to 1400 K in 9 ps and then to 100 K, and relaxed it. r²SCAN at 500 eV (PAW, Γ point, dipole correction) then relaxed it for up to 12 steps, towards 0.12 eV/Å. Atoms tagged 0 stayed where the potentials put them, and those tagged 2 moved as one body. The undoped stacks' and crystalline oxides' values were calculated beforehand in the DFT code, with the same PAW files. A threshold shift is the vacuum step of a blank, which is the same stack with a layer of HfO₂, less this stack's.", "check_against_measurements": "This method missed its check: for six elements, differences between mean shifts were 0.32 V off, where 0.25 was allowed and predicting no change gives 0.44. That supports a large change's direction, and not its size. The other quantities are unchecked. No measured shift was compared for V.", "limits": "There is no silicon channel, gate metal or fixed charge, and the layer was put at the interface by hand. The potentials have no explicit long-range electrostatics. PET-MAD's energies favour large dipoles more than r²SCAN's do, so it probably exaggerates differences between layers. The slab's free faces can set its gap. The melt's height is fixed by an assumed volume for each oxide, which the added thickness mostly repeats.", "note": "This is one small glass. Its step scatters from glass to glass by 0.6 to 1.2 V, depending on the layer, so only the mean of many is a prediction. A state's shares are as the DFT code divides it among the atoms, and another division would give other shares.", "zero_of_the_shifts": "The blank only adds HfO₂ to HfO₂, which should shift nothing, yet its vacuum step lies 0.26 ± 0.05 V from that of the stack with no layer, for an unknown cause. So the zero of these shifts is unsure by about that much, and those from the blank were mostly more negative than the measured ones. This layer's mean shift is negative from the blank and positive from the stack with no layer, so the calculation doesn't show which way it moves a threshold.", "threshold_shift_of_all_cells_V": {"mean": -0.199, "standard_error": 0.051, "cells": 126, "mean_from_the_stack_with_no_layer": 0.058}, "r2SCAN": {"vacuum_step_hafnia_less_silica_eV": -0.946, "slab_gap_eV": 1.593, "highest_filled_state_shares": {"O": 0.95, "Si": 0.0, "Hf": 0.04, "Ta": 0.0, "V": 0.0}, "lowest_empty_state_shares": {"O": 0.27, "Si": 0.02, "Hf": 0.0, "Ta": 0.0, "V": 0.71}, "threshold_shift_V": -0.676, "largest_force_left_eV_per_angstrom": 0.119, "dopants": {"Ta": {"effective_coordination_number": 4.96, "oxygen_bond_angstrom": 1.943, "share_of_its_oxygens_on_Si": 0.3, "share_of_its_oxygens_on_Hf": 0.56}, "V": {"effective_coordination_number": 3.91, "oxygen_bond_angstrom": 1.737, "share_of_its_oxygens_on_Si": 0.5, "share_of_its_oxygens_on_Hf": 0.38}}, "Si_O_Si_bridges": 42, "oxygens_on_one_Si": 12, "O_O_bonds": 0}, "structure_from_the_learned_potentials": {"cell_angstrom": [10.5, 10.5, 30.0], "elements": "O Si O Si O O O Si Si Si Si O O O O O O O Si O O O O O O O O Si Si O O O Si Si Si Si O O O O O Si O Si Si O O Si O O O Si Si Si O O Si O O O O O O O O O O Si Si O O Si O O O O Hf O Hf O Hf O O O O O O O Hf O O O O Hf O Hf Hf Hf Hf Hf O O O O O O O O Hf Hf O O O O O O O O Hf Hf O O Hf O Hf O O Hf O Hf O Hf O O Hf O Hf O Hf Hf O Hf O O Ta O O O O O O O O O O O O O O Ta Ta O V O Ta V O Ta O O O Ta", "tags": "1110001101110111100011001101110100101100111100011110000000010000010000011221121111111212211212212211222212111121112221121222222221121121221211221111111111111111111111111111", "positions_angstrom": [[8.469, 5.987, 12.538], [4.371, 1.008, 13.543], [6.054, 2.338, 9.885], [8.991, 2.382, 6.482], [5.299, 9.043, 7.381], [9.316, 6.219, 5.396], [10.398, 9.581, 17.016], [8.926, 2.062, 11.79], [4.609, 7.704, 7.964], [1.921, 5.844, 11.251], [4.921, 2.139, 11.031], [1.933, 10.213, 10.424], [9.418, 9.768, 7.743], [7.602, 2.223, 12.775], [6.939, 5.614, 9.79], [1.917, 7.406, 10.71], [4.424, 5.068, 9.631], [3.86, 3.095, 8.269], [1.38, 1.75, 6.841], [6.755, 5.609, 5.388], [3.014, 5.635, 12.412], [4.905, 7.59, 9.542], [10.026, 8.776, 5.395], [5.055, 3.831, 6.129], [5.33, 3.429, 12.032], [8.459, 1.507, 10.329], [8.08, 2.36, 7.836], [5.462, 6.175, 10.2], [9.547, 5.185, 11.619], [3.489, 8.281, 12.986], [10.437, 7.407, 7.593], [5.04, 0.847, 12.053], [5.292, 5.45, 6.062], [2.692, 6.386, 6.413], [2.668, 0.878, 9.559], [8.342, 5.941, 9.022], [5.407, 6.41, 11.772], [9.511, 5.521, 10.028], [0.071, 2.704, 6.754], [8.96, 0.892, 5.777], [2.012, 4.742, 10.007], [0.076, 10.273, 13.266], [0.52, 5.631, 12.09], [1.151, 8.835, 10.849], [9.948, 10.167, 6.245], [8.339, 5.241, 7.581], [8.464, 3.611, 5.563], [7.353, 1.647, 9.134], [10.028, 1.084, 12.443], [0.429, 9.046, 12.271], [3.38, 7.163, 15.139], [4.161, 2.634, 6.747], [5.199, 0.071, 7.896], [8.218, 5.172, 5.962], [0.951, 0.298, 6.242], [2.693, 2.35, 6.075], [10.4, 7.28, 5.963], [2.547, 5.174, 7.506], [3.906, 0.121, 8.874], [10.353, 8.745, 9.911], [8.208, 7.57, 8.862], [5.4, 6.366, 7.429], [3.919, 6.022, 5.378], [6.625, 0.3, 8.603], [1.715, 1.569, 8.404], [3.373, 2.026, 10.515], [4.995, 1.237, 6.77], [9.597, 8.398, 8.593], [3.162, 4.442, 8.834], [3.12, 7.67, 7.307], [1.366, 6.71, 5.561], [7.65, 6.177, 13.967], [2.893, 6.22, 20.676], [1.794, 9.715, 24.617], [1.795, 6.217, 24.622], [9.459, 4.385, 15.78], [4.001, 4.469, 20.484], [1.792, 2.715, 24.618], [6.753, 9.53, 18.367], [0.101, 6.216, 20.865], [4.21, 0.907, 20.463], [1.395, 10.375, 14.159], [5.406, 2.756, 20.884], [5.373, 6.295, 20.961], [2.891, 9.827, 20.075], [4.199, 4.468, 22.608], [1.611, 4.45, 14.758], [9.448, 4.473, 22.607], [2.945, 7.966, 24.193], [5.269, 9.688, 21.001], [8.188, 2.677, 20.518], [9.452, 7.965, 22.608], [3.422, 2.332, 16.125], [2.941, 0.966, 24.19], [6.72, 0.968, 22.804], [1.45, 6.22, 19.154], [0.359, 9.715, 23.088], [5.61, 6.217, 23.092], [3.994, 8.043, 20.366], [9.352, 7.956, 20.434], [9.445, 0.972, 22.605], [1.474, 4.468, 22.803], [9.485, 9.719, 24.556], [9.483, 2.72, 24.558], [8.162, 10.252, 19.635], [9.487, 6.217, 24.564], [2.721, 7.738, 18.705], [5.506, 4.586, 19.077], [1.572, 9.474, 18.403], [9.184, 4.489, 20.582], [6.724, 4.468, 22.802], [0.285, 7.994, 19.058], [0.227, 2.724, 20.916], [3.242, 1.512, 18.582], [4.195, 0.967, 22.608], [7.046, 6.217, 24.621], [4.236, 9.718, 24.566], [4.52, 4.674, 14.355], [6.704, 2.873, 19.086], [8.19, 0.968, 24.19], [10.353, 9.669, 21.056], [4.236, 6.215, 24.561], [8.195, 7.966, 24.192], [1.479, 7.966, 22.802], [2.941, 4.465, 24.192], [7.043, 2.719, 24.619], [6.726, 7.966, 22.804], [5.606, 2.718, 23.092], [7.045, 9.716, 24.618], [9.516, 0.925, 20.456], [5.74, 2.67, 17.228], [5.607, 9.716, 23.093], [5.476, 7.976, 18.899], [0.706, 7.892, 15.052], [0.356, 2.718, 23.089], [8.065, 6.184, 20.868], [8.193, 4.468, 24.191], [1.47, 0.966, 22.801], [0.344, 5.882, 15.365], [0.358, 6.218, 23.092], [2.852, 2.632, 20.746], [6.684, 6.29, 19.414], [4.201, 7.973, 22.611], [4.233, 2.717, 24.56], [4.339, 6.706, 13.403], [5.774, 0.958, 19.07], [0.728, 2.746, 17.421], [6.264, 6.972, 14.081], [0.075, 4.32, 19.122], [5.484, 2.041, 14.344], [5.232, 10.486, 16.935], [7.719, 9.151, 16.628], [9.454, 3.577, 11.736], [4.036, 10.267, 14.441], [0.739, 5.949, 17.207], [7.961, 7.826, 18.938], [7.196, 4.546, 14.174], [9.305, 9.884, 14.244], [8.402, 2.288, 17.842], [2.605, 8.918, 14.863], [1.522, 2.696, 19.302], [3.145, 2.114, 13.364], [4.57, 1.474, 17.293], [2.54, 9.49, 16.641], [9.59, 3.655, 17.467], [6.353, 3.235, 13.432], [8.062, 4.694, 18.717], [9.353, 8.802, 15.77], [0.693, 0.862, 19.218], [8.803, 6.841, 14.999], [2.578, 4.364, 18.948], [3.162, 3.477, 14.683]]}, "structure_after_r2SCAN": {"cell_angstrom": [10.5, 10.5, 30.0], "elements": "O Si O Si O O O Si Si Si Si O O O O O O O Si O O O O O O O O Si Si O O O Si Si Si Si O O O O O Si O Si Si O O Si O O O Si Si Si O O Si O O O O O O O O O O Si Si O O Si O O O O Hf O Hf O Hf O O O O O O O Hf O O O O Hf O Hf Hf Hf Hf Hf O O O O O O O O Hf Hf O O O O O O O O Hf Hf O O Hf O Hf O O Hf O Hf O Hf O O Hf O Hf O Hf Hf O Hf O O Ta O O O O O O O O O O O O O O Ta Ta O V O Ta V O Ta O O O Ta", "tags": "1110001101110111100011001101110100101100111100011110000000010000010000011221121111111212211212212211222212111121112221121222222221121121221211221111111111111111111111111111", "positions_angstrom": [[8.486, 5.782, 12.509], [4.506, 0.838, 13.442], [6.096, 2.345, 9.851], [8.991, 2.382, 6.482], [5.299, 9.043, 7.381], [9.316, 6.219, 5.396], [10.56, 9.364, 16.926], [9.035, 1.969, 11.733], [4.609, 7.704, 7.964], [1.96, 5.789, 11.232], [4.976, 2.072, 10.993], [1.95, 10.18, 10.4], [9.418, 9.768, 7.743], [7.719, 2.159, 12.714], [6.936, 5.589, 9.748], [1.964, 7.345, 10.667], [4.412, 5.076, 9.63], [3.86, 3.095, 8.269], [1.38, 1.75, 6.841], [6.755, 5.609, 5.388], [3.076, 5.534, 12.356], [4.918, 7.584, 9.54], [10.026, 8.776, 5.395], [5.055, 3.831, 6.129], [5.417, 3.323, 12.022], [8.512, 1.423, 10.288], [8.08, 2.36, 7.836], [5.477, 6.161, 10.175], [9.61, 5.082, 11.573], [3.598, 8.137, 12.946], [10.437, 7.407, 7.593], [5.146, 0.728, 11.934], [5.292, 5.45, 6.062], [2.692, 6.386, 6.413], [2.671, 0.872, 9.559], [8.342, 5.941, 9.022], [5.486, 6.34, 11.75], [9.521, 5.499, 10.006], [0.071, 2.704, 6.754], [8.96, 0.892, 5.777], [2.005, 4.683, 9.995], [0.176, 10.186, 13.234], [0.557, 5.587, 12.078], [1.2, 8.778, 10.81], [9.948, 10.167, 6.245], [8.339, 5.241, 7.581], [8.464, 3.611, 5.563], [7.384, 1.626, 9.123], [10.138, 0.986, 12.381], [0.521, 8.947, 12.251], [3.426, 6.964, 15.066], [4.161, 2.634, 6.747], [5.199, 0.071, 7.896], [8.218, 5.172, 5.962], [0.951, 0.298, 6.242], [2.693, 2.35, 6.075], [10.4, 7.28, 5.963], [2.547, 5.174, 7.506], [3.906, 0.121, 8.874], [10.381, 8.708, 9.902], [8.208, 7.57, 8.862], [5.4, 6.366, 7.429], [3.919, 6.022, 5.378], [6.625, 0.3, 8.603], [1.715, 1.569, 8.404], [3.41, 2.0, 10.516], [4.995, 1.237, 6.77], [9.597, 8.398, 8.593], [3.162, 4.442, 8.834], [3.12, 7.67, 7.307], [1.366, 6.71, 5.561], [7.735, 5.996, 13.968], [3.122, 5.931, 20.495], [2.022, 9.43, 24.42], [2.023, 5.932, 24.424], [9.649, 4.151, 15.576], [4.248, 4.185, 20.288], [2.021, 2.429, 24.421], [6.928, 9.255, 18.244], [0.329, 5.933, 20.68], [4.441, 0.634, 20.281], [1.506, 10.261, 14.12], [5.641, 2.473, 20.689], [5.602, 6.007, 20.761], [3.119, 9.556, 19.913], [4.428, 4.182, 22.411], [1.754, 4.244, 14.633], [9.677, 4.187, 22.41], [3.173, 7.68, 23.996], [5.519, 9.4, 20.782], [8.43, 2.403, 20.322], [9.681, 7.68, 22.411], [3.628, 2.118, 16.034], [3.17, 0.68, 23.993], [6.948, 0.682, 22.607], [1.68, 5.936, 18.995], [0.587, 9.43, 22.891], [5.838, 5.931, 22.895], [4.22, 7.756, 20.177], [9.57, 7.683, 20.25], [9.674, 0.686, 22.408], [1.702, 4.182, 22.606], [9.714, 9.434, 24.359], [9.712, 2.434, 24.361], [8.385, 9.989, 19.473], [9.715, 5.932, 24.366], [2.92, 7.469, 18.54], [5.766, 4.292, 18.889], [1.751, 9.203, 18.292], [9.416, 4.214, 20.396], [6.952, 4.183, 22.605], [0.483, 7.685, 18.869], [0.462, 2.446, 20.729], [3.512, 1.267, 18.428], [4.424, 0.681, 22.411], [7.274, 5.931, 24.424], [4.464, 9.432, 24.368], [4.654, 4.471, 14.262], [6.952, 2.587, 18.888], [8.419, 0.682, 23.992], [10.61, 9.387, 20.842], [4.464, 5.929, 24.364], [8.424, 7.681, 23.995], [1.707, 7.681, 22.605], [3.17, 4.179, 23.995], [7.271, 2.434, 24.422], [6.954, 7.68, 22.607], [5.834, 2.433, 22.894], [7.273, 9.43, 24.421], [9.75, 0.648, 20.264], [6.005, 2.367, 17.041], [5.835, 9.43, 22.896], [5.675, 7.665, 18.706], [0.823, 7.726, 14.938], [0.585, 2.432, 22.892], [8.291, 5.901, 20.675], [8.422, 4.182, 23.994], [1.699, 0.681, 22.604], [0.496, 5.677, 15.214], [0.587, 5.932, 22.895], [3.078, 2.367, 20.57], [6.918, 6.008, 19.218], [4.429, 7.687, 22.414], [4.461, 2.431, 24.363], [4.425, 6.54, 13.388], [6.017, 0.685, 18.892], [0.972, 2.504, 17.228], [6.343, 6.776, 14.09], [0.332, 4.03, 18.958], [5.637, 1.844, 14.261], [5.418, 10.184, 16.793], [7.869, 8.938, 16.506], [9.605, 3.467, 11.618], [4.173, 10.102, 14.344], [0.876, 5.66, 17.049], [8.167, 7.569, 18.774], [7.305, 4.373, 14.242], [9.411, 9.783, 14.196], [8.682, 2.022, 17.651], [2.707, 8.764, 14.762], [1.748, 2.44, 19.119], [3.274, 1.931, 13.286], [4.802, 1.195, 17.13], [2.714, 9.316, 16.539], [9.83, 3.42, 17.271], [6.448, 3.12, 13.411], [8.334, 4.432, 18.51], [9.507, 8.625, 15.669], [0.943, 0.607, 19.035], [8.924, 6.656, 14.94], [2.828, 4.097, 18.756], [3.299, 3.269, 14.623]]}, "run_times": ["melt and quench of 2 cells with the learned potential PET-MAD, 64 runs (172 atoms): 2,149 to 5,078 s each on 4 vCPUs (AMD EPYC, Intel Xeon).", "r²SCAN relaxation, 128 runs (172 atoms): 144 to 738 s each on 16 vCPUs (AMD EPYC, Intel Xeon).", "HSE06 single point, 4 runs (172 atoms): 580 to 1,245 s each on 16 vCPUs (AMD EPYC, Intel Xeon)."]}